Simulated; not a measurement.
{"formula": "InAl4Sb5", "space_group": "Imm2", "property": "point defect", "of": {"defect": "C on Sb's site", "site": ["Sb", "4d", 0, 0.3, 0.2548]}, "method": {"name": "r²SCAN+rVV10 supercell at one k-point, searched from several starting structures in PBEsol, corrected for its size, and set against HSE06's band edges", "program": "VASP 6.6.1, with our DFT code for the band edges and the permittivity, and pydefect 0.10.1 for the correction", "known_error": "Twenty-four acceptors' levels were 0.26 eV from measured ones on average, and mostly too deep; formation energies were 0.5 eV off for Schottky and Frenkel pairs, nearly all in halides, and a like calculation of neutral oxygen vacancies was 0.8 eV off."}, "notes": ["Only the nearest neighbours are listed, so longer bonds may be left out.", "The remaining notes are on the crystal's structure and ground state.", "The gap in r²SCAN+rVV10 is typically 20 to 30% too narrow, by our tests.", "With spin–orbit coupling a gap in r²SCAN+rVV10 is usually too narrow, so it needn't be nearer the real one than the gap without."], "caution": "Some of these results are doubtful; see the notes after them.", "values": {"host_band_gap_eV": 1.6, "stable_charges": [0, -1], "transition_levels": [{"charges": "0/-1", "above_valence_band_eV": 0.03, "below_conduction_band_eV": 1.57, "kind": "shallow acceptor"}], "formation_energy_with_fermi_level_at_valence_band_top_eV": {"0": 2.21, "-1": 2.24}, "formation_energy_with_fermi_level_in_mid_gap_eV": 1.44, "growth_for_these_energies": {"favours_the_defect": "most", "chemical_potentials_from_elements_at_0_K_eV": {"C": 0.0, "Sb": -0.08}, "in_equilibrium_with": ["elemental C", "solid InAlSb₂ from Alexandria", "solid Al₄C₃ from the Materials Project"]}}, "structure": {"cell": {"a": 4.401, "b": 22.021, "c": 6.23}, "sites": [["In", "2a", 0, 0, 0], ["Al", "4d", 0, 0.2021, 0.0005], ["Al", "4d", 0, 0.3975, 0.9989], ["Sb", "2b", 0, 0.5, 0.2244], ["Sb", "4d", 0, 0.1053, 0.2564], ["Sb", "4d", 0, 0.3, 0.2548]], "relaxed_in": "r²SCAN+rVV10", "starting_structure": "a calculated one, made by putting other elements into a structure from the Materials Project or the Crystallography Open Database and relaxing it with the learned potential PET-OMat"}, "ground_state": {"method": "r²SCAN+rVV10", "program": "our DFT code", "energy_above_hull_meV_per_atom": 3, "magnetic_order": "none"}, "notes_on_the_results": {"notes": ["Charges from +1 to −1 were calculated, in a supercell of 50 atoms whose images lie 10.8 Å apart. There, at one mean-value k-point, away from Γ, VASP relaxed ten defect structures with PBEsol, and then, with r²SCAN+rVV10, the best at each charge that the defect held. A relaxation stops, often at its first step in the second functional, once it is predicted to gain under 4 meV more in the first or 8 meV in the second, and that gain is counted. One that runs out of steps may have up to 50 meV left. The size correction (after Kumagai and Oba) uses a static permittivity of 12.3. Of three sites it is on the one that is lowest at a charge of −1, by 0.22 and 0.40 eV in PBEsol. Its other charges were started only there, and on another site its levels may differ.", "Aligned by the mean electrostatic potential, HSE06's valence-band top lies 0.18 eV below r²SCAN+rVV10's, and its conduction-band bottom 0.15 eV above r²SCAN+rVV10's, whose gap is 1.27 eV with the supercell's settings. These values leave out spin–orbit coupling, which narrows the ground state's gap by 0.18 eV. Unless it is said below, a deep level stays put while those edges move, so its depth changes by that edge's shift.", "The level (0/−1) is shallow: no deeper state of its hole was found by a search that began in PBEsol, and a hydrogen-like model with a calculated band mass of 0.37 free-electron masses binds it by roughly 0.033 eV.", "At a charge of −1, it has 4 Al at 2.04 Å, where Sb had 4 Al at 2.68 Å.", "These energies put the crystal 3 meV per atom above its competing phases of other formulas, which is within the functional's error, so it is taken as level with them, which narrows the chemical potentials' range or fixes them.", "With the Fermi level at the valence-band top, the formation energy is 4.27 eV at a charge of +1. By these runs that charge is never stable, and in a larger cell the defect may not keep it."]}, "run_times": {"this_property": ["Our DFT code, r²SCAN single point, 2 runs (10 atoms): 10 s (25 k-points) and 25 s (120 k-points) on 4 vCPUs (Intel Xeon).", "Our DFT code, r²SCAN single point with band energies, 5 runs (10 atoms): from 6 s (25 k-points, bands at 7 k-points) to 62 s (25 k-points, bands at 63 k-points) on 4 vCPUs, summing to 1.8 min.", "Our DFT code, HSE06 single point with band energies (10 atoms, 64 k-points, bands at 3 k-points): 3.0 min on 16 vCPUs (AMD EPYC).", "Our DFT code, r²SCAN DFPT Γ-point phonons, permittivity and Born charges with their ground state (10 atoms, 80 k-points, 280-point k-mesh for the density and further k-points of its own for the field's response): 2.2 min on 16 vCPUs (AMD EPYC).", "pydefect, finite-size charge corrections, 9 runs: 2 to 3 s each on 4 vCPUs (AMD EPYC), summing to 22 s.", "Its runs, timed or not, include those on the perfect crystal, and any on an element, but not those behind its hull of competing phases."]}}